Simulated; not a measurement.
{"formula": "Ta2O5", "space_group": "Pmmn", "property": "refractive index and optical absorption", "method": {"name": "r²SCAN by independent particles, moved to HSE06's gap, without excitons, local fields, phonons or spin–orbit coupling", "program": "dft", "known_error": "In our tests on 54 crystals with direct gaps over 1.2 eV, it missed the refractive index measured below the gap by 3% on average, while Abbe numbers were about a quarter too high, and absorption near the edge was often only half the measured."}, "notes": ["The onsets share the error of HSE06's gap. In our tests on 25 oxides of early transition metals to which it gave 2 to 4 eV, HSE06 missed the measured gap, mostly an edge of absorption, by 0.4 eV on average, and was usually too wide.", "The remaining notes are on the crystal's structure and ground state.", "The gap in r²SCAN is typically 20 to 30% too narrow, by our tests."], "caution": "Some of these results are doubtful; see the notes after them.", "structure": {"origin_choice": 2, "cell": {"a": 3.837, "b": 13.004, "c": 3.876}, "sites": [["Ta", "4e", 0.25, 0.1041, 0.0299], ["O", "2a", 0.25, 0.25, 0.0062], ["O", "4e", 0.25, 0.1008, 0.5095], ["O", "4e", 0.25, 0.5649, 0.9973]], "relaxed_in": "r²SCAN", "starting_structure": "a calculated one from the Materials Project"}, "values": {"refractive_index_at_long_wavelengths": 2.08, "electronic_permittivity": 4.32, "refractive_index_at_589_nm": 2.14, "refractive_index_at_589_nm_by_polarisation": {"along a": 2.03, "along b": 2.05, "along c": 2.32}, "birefringence_at_long_wavelengths": 0.252, "birefringence_at_589_nm": 0.291, "abbe_number": 25, "onset_of_direct_absorption_at_1_per_μm_eV": 4.78, "onset_above_band_gap_eV": 0.93, "onset_of_direct_absorption_at_10_per_μm_eV": 4.87, "direct_absorption_at_589_nm_per_μm": 0, "efficiency_of_an_ideal_solar_cell_0.5_μm_thick_by_direct_absorption_percent": 0.0}, "measured": ["Measured on Ta2O5 (phase not stated): electronic permittivity 4.8.", "Measured on Ta2O5 (phase not stated): electronic permittivity 4.84 (refractive index squared).", "Measured on Ta2O5 (phase not stated): refractive index 2.28 (at 400 nm).", "Measured on Ta2O5 (phase not stated): refractive index 2.24 (single crystal, at 514.5 nm).", "Measured on Ta2O5 (phase not stated): refractive index 2.27 (at 488 nm)."], "ground_state": {"method": "r²SCAN", "program": "dft", "energy_above_hull_meV_per_atom": 14, "magnetic_order": "none"}, "notes_on_the_results": {"notes": ["Every transition is moved up by 1.02 eV, which makes the least direct gap 4.53 eV, as in HSE06. The band gap in HSE06 is 3.85 eV, and without phonons nothing is absorbed between the two.", "The transition across r²SCAN's least direct gap, at Γ, is forbidden or nearly so: its Kane energy 2|p|²/m is under 0.01 eV. The first transition at that point whose mean Kane energy is 1 eV or more lies 0.35 eV higher.", "Some polarisation reaches 1 per μm at 4.77 eV, and at 4.91 eV all of them do, a spread of 0.15 eV. By axis, it is first reached at 4.77 eV along a, 4.91 eV along b and 4.77 eV along c.", "Up to 12 eV, the mean ε₂, smoothed, has peaks of 6.7 at 6.7 eV, 6.3 at 7.6 eV and 4.9 at 10.9 eV.", "Spin–orbit coupling, which is left out, narrows the least direct gap by 0.06 eV, and may move the onsets by as much.", "The remaining notes are on the crystal's structure and ground state.", "The crystal lies 14 meV per atom above another structure of this formula, one built by analogy with a form of Nb₂O₅, in space group C2/c."]}, "run_times": {"this_property": ["HSE06 single point with band energies (14 atoms, 50 k-points, bands at 8 k-points): 11 s on 16 vCPUs (AMD EPYC 9R45).", "r²SCAN single point with independent-particle optics, 2 runs (14 atoms, 100 k-points): 13 s (1 k-point for the optics, 45 empty bands) and 3.9 min (63 empty bands) on 4 vCPUs (AMD EPYC).", "Together these used 19 vCPU-minutes."]}}